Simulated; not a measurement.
{"reaction": "TiCp(NEtMe)3 → TiCp(NEtMe)2 + NEtMe", "what": "Loss of NEtMe from (cyclopentadienyl)tris(ethylmethylamido)titanium as a radical, in the gas", "ligands": {"Cp": "cyclopentadienyl", "NEtMe": "ethylmethylamido"}, "about": "Each species is calculated as one uncharged molecule in vacuum, in its lowest form found, whatever its form in a real solid, liquid or vapour. Molecules are chosen to fill series, and some have never been made.", "series": ["Loss of NEtMe from MCp(NEtMe)3 as a radical, in the gas", "Loss of X from TiCpX3 as a radical, in the gas", "Loss of NEtMe from Ti(NEtMe)3Z as a radical, in the gas", "Loss of NEtMe from Ti(NEtMe)ₙCp₄₋ₙ as a radical, in the gas"], "method": {"program": "The DFT code, in Gaussian basis sets, with all electrons and scalar relativity (X2C).", "structures": "Shapes, conformers and spins were searched with the learned potential OrbMol-v2. The lowest few of each spin were then relaxed in PBE0-D3(BJ), which also gave the harmonic vibrations. That used x2c-TZVPPall on C and H, and the energies' basis on other atoms.", "energies": "Single points on those structures, each with a search for lower electronic states, in x2c-TZVPPall (quadruple zeta from K on) with added diffuse functions, and with no counterpoise correction. Open shells are unrestricted, and so is a singlet where that lowers it. Each species has the spin that is lowest in ωB97M-V, which is the main method. ωB97M(2) is a double hybrid. Its second-order term can fail badly for a partly filled d shell, above all in the first row.", "thermal_terms": "An ideal gas at 1 bar, of rigid rotors with PBE0-D3(BJ)'s unscaled harmonic vibrations. The entropy of modes under about 100 cm⁻¹ is damped by Grimme's formula. Only one conformer counts, so entropies and free energies of floppy molecules are rough. All the methods share these terms, and the spin–orbit shift.", "charges_and_bond_orders": "Intrinsic charges and spin populations come from the DFT code's own form of intrinsic atomic orbitals, and bond orders are Wiberg–Mayer indices in similar orbitals.", "spin_orbit_coupling": "Only degenerate radicals' first-order lowering is counted, from their PBE0 orbitals, or for a free atom from the DFT code's built-in PBE atom."}, "check_against_measurements": "This reaction counts as unchecked, as the check had too few cases like it. On 30 measured transition metals' bond enthalpies (nearly all to F, Cl or methyl, and none of them to Zr or Hf), ωB97M-V is off by a mean of 18 kJ/mol (4.8%), and passes the marks that were set beforehand.", "check_of_the_search": "Of 139 random reactions that were searched again, with 2.5 times the effort and other random starts, 0 of 263 species and 2 of 32 saddles came out over 4 kJ/mol lower. The largest fall in a barrier was 41 kJ/mol (13%). The reaction enthalpies moved by a mean of 0.1 kJ/mol (0.04%). That leaves out 1 whose repeat hadn't ended.", "products_less_reactants": {"enthalpy_at_298_K_kJ_per_mol": {"ωB97M-V": 259.5, "PBE0-D3(BJ)": 258.8, "r²SCAN-D4": 273.0, "ωB97M(2)": 296.1}, "agreement": "The 4 values agree on its sign. They span 37 kJ/mol, or 14% of ωB97M-V's.", "its_parts_kJ_per_mol": {"ωB97M-V electronic energy": 273.1, "spin–orbit shift": 0.0, "PBE0-D3(BJ) zero-point energy": -16.4, "heating to 298 K": 2.8}, "PBE0-D3(BJ)_entropy_at_298_K_J_per_mol_K": 223, "ωB97M-V_Gibbs_energy_at_1_bar_kJ_per_mol": {"298 K": 193, "500 K": 148, "700 K": 105}, "D3(BJ)_dispersion's_part_of_PBE0's_value_kJ_per_mol": 39.7}, "the_broken_bond_in_PBE0-D3(BJ)": {"ligand": "NEtMe", "distances_Å": {"Ti–N": 1.934}, "bond_order": 0.94, "relaxed_force_constant_N_per_m": 269, "ligand's_intrinsic_charge_e": -0.33, "ligand's_Bader_charge_e": -0.53, "electronic_energy_to_part_the_unrelaxed_fragments_kJ_per_mol": 329, "their_relaxation_afterwards_kJ_per_mol": {"the rest": -48, "the ligand": -9}}, "ceilings_on_the_rate": {"method": "A rough ceiling, as no path was searched: the equilibrium constant, times the rate at which the two products would rejoin if every collision of hard spheres 5 Å across did so, and at most kT/h. A barrier to rejoining, a change of spin or the need to line up makes the real rate lower, perhaps by powers of ten. It's the forward rate alone, in the high-pressure limit, so a small molecule at a reactor's pressure can be far slower, and a surface far faster. The rates aren't checked against measurements, and an error of 10 kJ/mol changes one 8-fold at 300 °C. The methods share their entropies, whose error can be tenfold too, and isn't in the spread.", "200 °C": {"log10_of_the_rate_per_s": {"ωB97M-V": -7.3, "PBE0-D3(BJ)": -7.2, "r²SCAN-D4": -8.8, "ωB97M(2)": -11.3}, "spread_across_methods_in_powers_of_ten": 4.1, "in_ωB97M-V": {"set_by": "the products' parting", "ΔH_kJ_per_mol": 258, "log10_of_the_prefactor_of_exp(−ΔH/RT)_per_s": 21.2}}, "300 °C": {"log10_of_the_rate_per_s": {"ωB97M-V": -2.4, "PBE0-D3(BJ)": -2.3, "r²SCAN-D4": -3.6, "ωB97M(2)": -5.7}, "spread_across_methods_in_powers_of_ten": 3.4, "in_ωB97M-V": {"set_by": "the products' parting", "ΔH_kJ_per_mol": 257, "log10_of_the_prefactor_of_exp(−ΔH/RT)_per_s": 21.1}}, "400 °C": {"log10_of_the_rate_per_s": {"ωB97M-V": 1.1, "PBE0-D3(BJ)": 1.1, "r²SCAN-D4": 0.0, "ωB97M(2)": -1.8}, "spread_across_methods_in_powers_of_ten": 2.9, "in_ωB97M-V": {"set_by": "the products' parting", "ΔH_kJ_per_mol": 256, "log10_of_the_prefactor_of_exp(−ΔH/RT)_per_s": 20.9}}}, "species": [{"species": "TiCp(NEtMe)3", "name": "(cyclopentadienyl)tris(ethylmethylamido)titanium", "formula": "C14H29N3Ti", "spin": "singlet", "starts_relaxed": {"by the learned potential": 52, "by DFT, until clearly higher": 2}, "in_PBE0-D3(BJ)": {"bonds_to_the_centre": [{"ligand": "Cp", "count": 1, "binds": "by 5 of its 5 possible donor atoms", "distances_Å": {"Ti–C": [2.394, 2.399, 2.404, 2.435, 2.438]}, "sum_of_those_bonds'_orders": 1.0, "ligand's_intrinsic_charge_e": -0.41}, {"ligand": "NEtMe", "count": 2, "distances_Å": {"Ti–N": 1.914}, "bond_order": 1.0, "relaxed_force_constant_N_per_m": 290, "ligand's_intrinsic_charge_e": -0.27}, {"ligand": "NEtMe", "count": 1, "distances_Å": {"Ti–N": 1.934}, "bond_order": 0.94, "relaxed_force_constant_N_per_m": 269, "ligand's_intrinsic_charge_e": -0.33}], "angles_degrees": {"Cp–Ti–N": [114, 117, 118], "N–Ti–N": [100, 101, 105]}, "centre's_charge_e": {"intrinsic": 1.29, "Bader": 2.04}, "dipole_moment_D": 0.4, "highest_filled_level_eV": -5.6, "orbital_gap_eV": 4.88, "zero_point_energy_kJ_per_mol": 1093.7, "entropy_at_298_K_J_per_mol_K": 652, "strongest_harmonic_infrared_bands_[cm⁻¹,km/mol]": [[593, 143], [1021, 238], [2974, 321], [2980, 162], [3122, 130]], "atoms_Å": "Ti 0.000 0.000 0.000; C -1.811 0.773 -1.361; C -1.201 1.913 -0.807; C -1.419 1.890 0.588; C -2.146 0.731 0.897; C -2.384 0.034 -0.308; H -1.809 0.492 -2.402; H -0.651 2.668 -1.349; H -1.078 2.632 1.291; H -2.444 0.416 1.884; H -2.902 -0.906 -0.412; C 1.576 -1.614 2.983; C 1.157 -2.045 1.586; N -0.131 -1.515 1.163; C -1.215 -2.246 1.763; H 1.669 -0.529 3.024; H 0.852 -1.926 3.738; H 2.541 -2.054 3.247; H 1.927 -1.735 0.876; H 1.123 -3.144 1.535; H -1.151 -3.315 1.514; H -2.180 -1.887 1.415; H -1.214 -2.174 2.860; C -0.602 -2.690 -2.659; C 0.637 -2.267 -1.881; N 0.685 -0.857 -1.564; C 1.054 -0.039 -2.693; H -1.501 -2.500 -2.070; H -0.566 -3.756 -2.893; H -0.693 -2.148 -3.603; H 0.677 -2.833 -0.950; H 1.535 -2.535 -2.459; H 1.136 1.010 -2.399; H 2.034 -0.340 -3.090; H 0.336 -0.094 -3.523; C 1.774 3.378 1.159; C 1.607 1.949 1.656; N 1.571 0.952 0.605; C 2.904 0.663 0.128; H 1.813 4.079 1.997; H 2.696 3.496 0.587; H 0.942 3.663 0.513; H 2.433 1.714 2.345; H 0.698 1.878 2.258; H 3.411 1.553 -0.267; H 2.877 -0.083 -0.663; H 3.537 0.271 0.941"}}, {"species": "TiCp(NEtMe)2", "name": "(cyclopentadienyl)bis(ethylmethylamido)titanium", "formula": "C11H21N2Ti", "spin": "doublet", "⟨S²⟩_in_ωB97M-V": 0.754, "starts_relaxed": {"by the learned potential": 48, "by DFT, until clearly higher": 2}, "in_PBE0-D3(BJ)": {"bonds_to_the_centre": [{"ligand": "Cp", "count": 1, "binds": "by 5 of its 5 possible donor atoms", "distances_Å": {"Ti–C": [2.35, 2.363, 2.372, 2.378, 2.396]}, "sum_of_those_bonds'_orders": 1.05, "ligand's_intrinsic_charge_e": -0.45}, {"ligand": "NEtMe", "count": 1, "distances_Å": {"Ti–N": 1.908}, "bond_order": 0.92, "relaxed_force_constant_N_per_m": 264, "ligand's_intrinsic_charge_e": -0.35}, {"ligand": "NEtMe", "count": 1, "distances_Å": {"Ti–N": 1.937}, "bond_order": 0.93, "relaxed_force_constant_N_per_m": 275, "ligand's_intrinsic_charge_e": -0.36}], "angles_degrees": {"Cp–Ti–N": [121, 122], "N–Ti–N": [116]}, "centre's_charge_e": {"intrinsic": 1.16, "Bader": 1.72}, "centre's_intrinsic_spin_population": 1.07, "dipole_moment_D": 0.9, "highest_filled_level_eV": -4.86, "orbital_gap_eV": 4.11, "zero_point_energy_kJ_per_mol": 799.6, "entropy_at_298_K_J_per_mol_K": 561, "strongest_harmonic_infrared_bands_[cm⁻¹,km/mol]": [[807, 140], [907, 107], [1021, 94], [2964, 158], [2975, 147]], "atoms_Å": "Ti 0.000 0.000 0.000; C -1.169 -2.011 0.494; C 0.054 -2.394 -0.095; C 0.078 -1.902 -1.414; C -1.138 -1.222 -1.654; C -1.912 -1.304 -0.477; H -1.487 -2.234 1.501; H 0.845 -2.940 0.397; H 0.892 -2.003 -2.116; H -1.427 -0.744 -2.577; H -2.887 -0.867 -0.330; C -3.474 2.055 0.803; C -2.256 2.186 -0.102; N -1.069 1.534 0.381; C -0.537 2.064 1.615; H -3.321 2.546 1.765; H -3.702 1.005 0.995; H -4.347 2.516 0.336; H -2.052 3.256 -0.269; H -2.491 1.766 -1.084; H -0.196 3.105 1.512; H -1.246 2.019 2.450; H 0.346 1.484 1.932; C 3.764 -0.851 1.156; C 3.012 -0.644 -0.152; N 1.914 0.292 -0.055; C 2.386 1.660 -0.006; H 3.089 -1.235 1.923; H 4.198 0.080 1.525; H 4.580 -1.566 1.024; H 2.631 -1.609 -0.490; H 3.720 -0.303 -0.923; H 3.028 1.884 -0.869; H 1.550 2.362 -0.037; H 2.969 1.882 0.898"}}, {"species": "NEtMe", "name": "ethylmethylaminyl radical", "formula": "C3H8N", "smiles": "CC[N]C", "spin": "doublet", "⟨S²⟩_in_ωB97M-V": 0.754}], "run_times": ["search over shapes, conformers and spins, with the learned potential OrbMol-v2, 3 runs (12 to 47 atoms): 22 to 988 s each on 4 vCPUs (AMD EPYC, Intel Xeon).", "PBE0-D3(BJ) relaxations and vibrations, in the DFT code, 2 runs (35 to 47 atoms): 1,269 to 1,654 s each on 16 vCPUs (AMD EPYC).", "single points in four functionals, with PBE0's charges and bond orders, in the DFT code, 2 runs (35 to 47 atoms): 584 to 718 s each on 16 vCPUs (AMD EPYC).", "PBE0-D3(BJ) relaxations and vibrations, in the DFT code (12 atoms): 32 s on 4 vCPUs (AMD EPYC).", "single points in four functionals, with PBE0's charges and bond orders, in the DFT code (12 atoms): 47 s on 4 vCPUs (AMD EPYC).", "PBE0-D3(BJ) single points of the two unrelaxed fragments, in the DFT code (35 atoms): 44 s on 16 vCPUs (AMD EPYC)."]}